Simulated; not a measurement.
{"formula": "Cs2LiMn(CN)6", "space_group": "C2/m", "property": "orbital make-up of the electronic states", "method": {"name": "r²SCAN, with Löwdin's projections of the states", "program": "our DFT code", "known_error": "In our tests on 61 crystals, our DFT code and VASP agreed within 0.05 eV on a centre and 1 point on a share nine times in ten, but another choice of orbitals often changes a share by 10 to 60% of itself, and typically moves a centre by 0.1 eV, or by 0.3 for an early metal's d and 0.7 for a metal's p."}, "notes": ["Our DFT code projects the states on free atoms' orbitals, made orthogonal by Löwdin's method, and our own script averages over energy, so counts and shares are approximate.", "A shell's centre is the mean energy of the middle 80% of its filled states, over all its element's atoms, and its marks are the means around their 10% and 90% points. Its count includes its share of the bonds, so a formally empty shell has one too.", "What a shell has below the lowest energy that is counted, as in the 2s bands of N, O and F, is left out, so its count can be short.", "Energies are from the valence-band top, and states are counted down to −12 eV, or −17 for Cs 5p. A shell may have gaps between its marks, so its centre is a mean and needn't be a level. Weight in a distant band can pull a mark far out, and the centre too.", "The shares of the highest filled and the lowest empty state are means over any states that are degenerate with them. Those within 0.3 eV can differ, since a flatter band nearby can outweigh that state.", "The rest of the states lies in shells that aren't named, such as most elements' outer s, or in no orbital, as between the atoms. Most metals' empty p shells aren't projected on, so their neighbours' counts and shares take in part of that weight.", "The empty d shell of Cs isn't projected on, so the other atoms' shares take in part of that weight.", "These states are calculated without spin–orbit coupling, which would split Cs 5p.", "The remaining notes are on the crystal's structure and ground state.", "The crystal's structure is within 0.1 Å of space group I4/m.", "r²SCAN can choose the wrong magnetic order, or give one to a crystal that really has none."], "caution": "The crystal's structure or ground state is in some doubt; see the notes after the results.", "values": {"filled_shells": {"Cs 5p": {"electrons_per_atom": 6.0, "centre_eV": -8.06, "lower_mark_eV": -8.1, "upper_mark_eV": -7.8}, "Mn 3d": {"electrons_per_atom": 5.5, "centre_eV": -3.18, "lower_mark_eV": -6.4, "upper_mark_eV": -0.4}, "C 2p": {"electrons_per_atom": 2.6, "centre_eV": -4.27, "lower_mark_eV": -7.1, "upper_mark_eV": -2.9}, "N 2p": {"electrons_per_atom": 3.6, "centre_eV": -3.79, "lower_mark_eV": -5.8, "upper_mark_eV": -2.6}}, "shares_within_0.3_eV_of_the_valence_band_top_percent": {"Mn 3d": 74, "N 2p": 24, "C 2p": 1, "the rest": 1}, "shares_within_0.3_eV_of_the_conduction_band_bottom_percent": {"Mn 3d": 69, "N 2p": 26, "C 2p": 3, "the rest": 2}, "shares_of_the_highest_filled_state_percent": {"Mn 3d": 75, "N 2p": 24, "the rest": 1}, "shares_of_the_lowest_empty_state_percent": {"Mn 3d": 66, "N 2p": 27, "C 2p": 5, "the rest": 2}, "other_spins_edge_below_the_valence_band_top_eV": 1.13, "other_spins_edge_above_the_conduction_band_bottom_eV": 2.63, "top_and_bottom_have_opposite_spins": false}, "structure": {"cell": {"a": 10.523, "b": 10.662, "c": 7.438, "beta": 134.8}, "sites": [["Cs", "4g", 0, 0.2488, 0], ["Li", "2c", 0, 0, 0.5], ["Mn", "2d", 0, 0.5, 0.5], ["C", "4h", 0, 0.3162, 0.5], ["C", "4i", 0.2882, 0, 0.4458], ["C", "4i", 0.3403, 0, 0.1303], ["N", "4h", 0, 0.2069, 0.5], ["N", "4i", 0.1629, 0, 0.4139], ["N", "4i", 0.2474, 0, 0.9122]], "relaxed_in": "r²SCAN", "starting_structure": "a measured one from the Crystallography Open Database"}, "ground_state": {"method": "r²SCAN", "program": "our DFT code", "energy_above_hull_meV_per_atom": 161, "magnetic_order": "ferromagnetic", "kind_of_order_is_decided_in_this_method": false}, "notes_on_the_results": {"notes": ["The highest energy at which Cs 5p holds most of the states is −7.94 eV, and the next band begins 0.95 eV above that.", "The remaining notes are on the crystal's structure and ground state.", "The starting structure has space group Fm-3m with 16 atoms in the primitive cell.", "The magnetic order is undecided, since the lowest states are too close to rank with confidence.", "The gap depends on the order: in r²SCAN and on the same k-points, another state, with opposed spins and no net moment, has a gap that is 0.16 eV wider.", "Without a U, the gap in r²SCAN of a compound with moments on an open d shell can be several times too narrow."]}, "run_times": {"this_property": ["Our DFT code, r²SCAN single point with density of states (32 atoms, 48 k-points, 384-point k-mesh for the density of states, spin-polarised): 7.5 min on 16 vCPUs (Intel Xeon)."]}}